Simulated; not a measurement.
{"formula": "BaAl4S7", "space_group": "Pmn2_1", "property": "point defect", "of": {"defect": "Mg on Al's site", "site": ["Al", "4b", 0.2479, 0.1848, 0.4179]}, "method": {"name": "r²SCAN supercell at one k-point, searched from several starting structures in PBEsol, corrected for its size, and set against HSE06's band edges", "program": "VASP 6.6.1, with our DFT code for the band edges and the permittivity, and pydefect 0.10.1 for the correction", "known_error": "Twenty-four acceptors' levels were 0.26 eV from measured ones on average, and mostly too deep, and localised holes were up to 0.8 eV too deep; formation energies were 0.5 eV off for Schottky and Frenkel pairs, nearly all in halides, and a like calculation of neutral oxygen vacancies was 0.8 eV off."}, "notes": ["The remaining notes are on the crystal's structure and ground state.", "The gap in r²SCAN is typically 20 to 30% too narrow, by our tests."], "caution": "Some of these results are doubtful; see the notes after them.", "structure": {"cell": {"a": 14.908, "b": 6.253, "c": 5.924}, "sites": [["Ba", "2a", 0, 0.1566, 0], ["Al", "4b", 0.1194, 0.6711, 0.4009], ["Al", "4b", 0.2479, 0.1848, 0.4179], ["S", "2a", 0, 0.856, 0.5152], ["S", "4b", 0.1168, 0.3283, 0.5058], ["S", "4b", 0.1193, 0.6939, 0.0232], ["S", "4b", 0.2511, 0.1672, 0.0286]], "relaxed_in": "r²SCAN", "starting_structure": "a measured one from the Crystallography Open Database"}, "values": {"host_band_gap_eV": 4.15, "stable_charges": [0, -1], "further_charges_may_be_stable": true, "transition_levels": [{"charges": "0/-1", "above_valence_band_eV": 0.78, "below_conduction_band_eV": 3.37, "kind": "hole localised at the defect"}], "formation_energy_with_fermi_level_at_valence_band_top_eV": {"+1": 1.96, "0": 1.65, "-1": 2.43}, "formation_energy_with_fermi_level_in_mid_gap_eV": 0.35, "growth_for_these_energies": {"favours_the_defect": "most", "chemical_potentials_from_elements_at_0_K_eV": {"Mg": -3.58, "Al": -3.11}, "in_equilibrium_with": ["elemental S", "solid BaAl₂S₄ (structure by analogy)", "solid MgAl₂S₄ from the Materials Project"]}, "unpaired_electrons": {"0": 1, "-1": 0}, "capture_of_a_carrier": {"charge_before": 0, "captures": "electron", "zero_phonon_line_eV": 3.37, "relaxation_energy_eV": 0.8, "mean_phonon_energy_meV": 34, "huang_rhys_factor": null, "classical_barrier_to_nonradiative_capture_eV": 2.08, "emission_peak_if_radiative_eV": 2.57, "emission_width_at_300_K_eV": 0.51}}, "ground_state": {"method": "r²SCAN", "program": "our DFT code", "energy_above_hull_meV_per_atom": 0, "magnetic_order": "none"}, "notes_on_the_results": {"notes": ["Charges from +3 to −1 were calculated, in a supercell of 96 atoms whose images lie 12.5 Å apart. There, at one mean-value k-point, away from Γ, VASP relaxed 18 defect structures with PBEsol, and then, with r²SCAN, the best at each charge that the defect held. A relaxation stops, often at its first step in the second functional, once it is predicted to gain under 4 meV more in the first or 8 meV in the second, and that gain is counted. One that runs out of steps may have up to 50 meV left. The size correction (after Kumagai and Oba) uses a static permittivity of 11.4 to 14.5 by axis. Of two sites it is on the one that is lowest at a charge of −1, by 0.21 eV in PBEsol. Its other charges were started only there, and on another site its levels may differ.", "Aligned by the mean electrostatic potential, HSE06's valence-band top lies 0.46 eV below r²SCAN's, and its conduction-band bottom 0.11 eV above r²SCAN's, whose gap is 3.58 eV with the supercell's settings. Unless it is said below, a deep level stays put while those edges move, so its depth changes by that edge's shift.", "At the level (0/−1) the hole is localised on a single S (one with 1 Al, 2 Ba and 1 Mg neighbours). Its energy is taken from the orbital that it empties, in the distorted cell with that orbital filled, since r²SCAN would spread it out, and moves with the valence-band top from r²SCAN to HSE06. It isn't known whether the defect can turn positive, since no starting structure put a second hole into the first one's distortion.", "At a charge of −1, it has 4 S at 2.36 to 2.47 Å, where Al had 4 S at 2.21 to 2.31 Å. At a charge of 0 the defect has the localised hole. 72% of its orbital is on one S, with 10% on another S nearby. The first S's bond to Al, of 2.19 Å, lengthens by 0.09 Å, its bond to Mg, of 2.36 Å, lengthens by 0.10 Å, and its 2 bonds to Ba, of 3.32 to 3.42 Å, lengthen by between 0.15 and 0.89 Å. The S moves 0.53 Å relative to those neighbours.", "At a charge of +1 it or the atoms near it can rearrange, but the best such structure that was found misses being stable by 0.31 eV where it comes nearest: it has 4 S at 2.36 to 2.65 Å, where Al had 4 S at 2.21 to 2.31 Å (of which 1 S is now 3.32 Å away), and lies 1.5 Å off the site, and one S atom has moved 0.9 Å towards the defect's site, and two S have formed a bond of 2.10 Å.", "At a charge of 0 the defect can capture an electron from the conduction-band bottom, which frees 3.37 eV. The atoms then move, by 7.4 amu^½ Å in mass-weighted distance, and give 0.80 eV to phonons, so the emission peaks at 2.57 eV. Of that relaxation, 0.22 eV is the correction for the cell's size, mostly for the ions' polarisation beyond it. The motion and its forces are only those within the cell. By the forces that set off that motion, the phonons' mean energy is 34 meV, and so the Huang–Rhys factor is 23. That makes the band 0.39 eV wide at half its height in the cold, and 0.51 eV at 300 K. The two states' parabolas cross 2.1 eV up, which is the classical barrier to capture without light. Any error in HSE06's gap passes into these energies. Stiff modes rule the phonons' mean energy, and far softer ones the atoms' motion, so that Huang–Rhys factor can't be trusted. In our tests in GaN, this method's emission peaks were 0.15 to 0.9 eV too low.", "These further numbers aren't settled. A state at a charge of +2 isn't counted, since this method can't put a further, loosely held hole on the same footing as the trapped first one. If it is counted, then by r²SCAN's own states, at +3, +2, +1 and −1, without the trapped one, (+2/−1) lies 0.24 eV above the valence-band top.", "By this method a hole also traps itself in the perfect crystal, by 0.49 eV, so no more than the rest of its depth binds it to the defect.", "With the Fermi level less than 1.73 eV below the conduction-band bottom its energy is below zero, so it would form until it had pushed the Fermi level back.", "Only the nearest neighbours are listed, so longer bonds may be left out. HSE06 often makes so wide a gap too narrow, by a few tenths of an eV or, in the widest, by over 2 eV, so levels may lie further from one edge or both than is given, and one just inside the true gap may be missed. The edges' error also passes into the formation energies of charged states, and of those with a shallow or localised carrier."]}, "run_times": {"this_property": ["Our DFT code, r²SCAN single point (24 atoms, 18 k-points): 18 s on 4 vCPUs (AMD EPYC).", "Our DFT code, HSE06 single point with band energies (24 atoms, 12 k-points, bands at 3 k-points): 92 s on 16 vCPUs (AMD EPYC).", "Our DFT code, r²SCAN single point with band energies (24 atoms, 36 k-points, bands at 4 k-points): 26 s on 4 vCPUs (AMD EPYC).", "Our DFT code, r²SCAN DFPT Γ-point phonons, permittivity and Born charges with their ground state (24 atoms, 18 k-points, further k-points of its own for the field's response): 72 s on 16 vCPUs (AMD EPYC).", "Our DFT code, r²SCAN DFPT Γ-point phonons with their ground state (24 atoms, 72 k-points): 2.1 min on 16 vCPUs (AMD EPYC).", "pydefect, finite-size charge corrections, 26 runs: 3 to 7 s each on 4 vCPUs (AMD EPYC), summing to 88 s.", "Its runs, timed or not, include those on the perfect crystal, and any on an element, but not those behind its hull of competing phases."]}}